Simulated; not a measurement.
{"material": "amorphous La₅₇Hf₂₂Zr₁₆Si₅ oxynitride with 16% N", "family": "amorphous high-κ oxides", "design": {"base": "La", "second": "Si", "second_percent": 5, "third": "Hf", "third_percent": 22, "fourth": "Zr", "fourth_percent": 16, "nitrogen": 16}, "nominal_atomic_percent": {"Hf": 8.5, "La": 22.03, "N": 9.82, "O": 51.54, "Si": 1.93, "Zr": 6.18}, "method": "One cell of this glass, which learned potentials quenched from the melt and DFT then relaxed. One cell's values scatter about the glass's. Springs kept the hot anions from pairing. So fast a quench leaves more disorder than a real glass has, and the composition may really crystallise or unmix. VASP then calculated the cells in r²SCAN+rVV10 at one k-point, without spin. A cell counts as relaxed if no force is over 0.15 eV/Å. A learned potential proposes how the ions follow a strain or a field, and directions in which it slides are pinned. That can leave one cell's modulus a fifth too high. The moduli are Voigt's averages, an upper bound. Neighbours are counted within 1.32 times the cation's usual distance to its three nearest anions, and their means are over the cations. The mean bond length averages each kind of bond's median. The formation energy is from the elements' crystals and molecules, whose runs had their own cutoff and k-meshes, with no correction. The electrons' responses are plain r²SCAN's. The spectrum is of independent electrons on a finer mesh, with the empty bands raised by HSE06's shift. Tauc's line is fitted where α is 30,000 to 200,000 per cm, and no gap is given where it ends well below the cells' lowest transitions. The index is at 633 nm, from ε∞ in a finite field, with that spectrum's dispersion.", "check_against_measurements": {"summary": "Against measurements on dense films and bulk glasses of oxides and oxynitrides, this method's mean error, and its root-mean-square error in a change, were: density 1% low and 5% (45 cases); Young's modulus 18% low and 21% (29 cases); index 1% high and 3% (34 cases); dielectric constant κ 3% low and 37% (76 cases); Tauc gap 13% low and 23% (31 cases, and 1 with no value). Over amorphous materials of all sorts, they were 1% high and 2% for 50 bond lengths, and 1% high and 13% for 53 coordination numbers. No formation energy or thermal conductivity was compared.", "properties": {"density": {"bar": "met", "least_change_taken_as_resolved": "12%"}, "Young's modulus": {"bar": "missed, with an error in a change of 21% (23% among films), against a bar of 11% and 64% for predicting no change", "least_change_taken_as_resolved": "26%"}, "refractive index": {"bar": "missed, with an error in a change of 4.1% among films, against a bar of 3.5% and 19% for predicting no change", "least_change_taken_as_resolved": "7%"}, "dielectric constant κ": {"bar": "missed, with an error in a change of 37% (45% among films), against a bar of 15% and 90% for predicting no change", "least_change_taken_as_resolved": "57%"}, "Tauc gap": {"bar": "missed, with an error in a change of 23%, against a bar of 9% and 39% for predicting no change", "least_change_taken_as_resolved": "26%"}, "mean bond length": {"bar": "missed, with an error in a change of 2.7% among films, against a bar of 2% and 22% for predicting no change", "least_change_taken_as_resolved": "4%"}, "mean coordination number": {"bar": "missed, with an error in a change of 13% (15% among films), against a bar of 10% and 69% for predicting no change", "least_change_taken_as_resolved": "17%"}}}, "known_limit": "In the comparison with measurements, five of nine films with much La or Zr had a calculated κ of 1.6 to 1.8 times the measured one, though two of LaLuO₃ had a third too little. So a rise in κ that comes from adding either may not be real.", "atoms_in_the_cell": {"Hf": 8, "La": 22, "N": 10, "O": 50, "Si": 2, "Zr": 6}, "density_g_per_cm3": 6.481, "youngs_modulus_gpa": 91.833, "mean_coordination": 6.0, "mean_bond_length_angstrom": 2.334, "formation_energy_ev_per_atom": -3.29, "static_dielectric_constant": 23.081, "refractive_index": 2.153, "tauc_gap_ev": 3.741, "bulk_modulus_gpa": 89.53, "shear_modulus_gpa": 34.548, "electronic_dielectric_constant": 4.438, "hse06_gap_between_levels_at_gamma_ev": 3.886, "failures": [], "structure_from_the_learned_potential": {"cubic_cell_side_angstrom": 11.606, "positions_angstrom": {"Hf": [[5.936, 8.159, 9.34], [1.882, 7.712, 4.502], [8.046, 3.069, 4.528], [10.819, 0.549, 4.881], [4.399, 6.897, 6.894], [9.777, 8.875, 4.746], [1.875, 3.558, 5.118], [3.176, 3.623, 1.249]], "La": [[0.517, 10.269, 10.441], [0.501, 2.404, 10.795], [7.375, 11.513, 5.432], [2.516, 5.775, 10.389], [8.95, 8.642, 11.082], [9.879, 5.059, 10.42], [7.102, 11.444, 10.113], [5.749, 10.684, 1.95], [6.941, 2.686, 1.095], [0.462, 7.549, 1.44], [8.614, 5.829, 2.238], [3.668, 10.389, 5.205], [6.507, 7.948, 4.493], [4.408, 5.379, 3.758], [3.818, 1.078, 10.481], [8.931, 2.152, 7.966], [0.417, 7.18, 7.995], [1.833, 11.52, 2.134], [5.989, 4.034, 9.472], [11.364, 3.365, 2.26], [9.86, 11.354, 1.631], [7.96, 5.699, 6.934]], "N": [[3.765, 5.665, 1.406], [6.678, 1.701, 3.815], [1.798, 8.917, 2.918], [1.037, 11.354, 5.526], [1.738, 8.041, 11.04], [3.905, 0.125, 3.226], [2.197, 2.236, 6.744], [2.5, 3.098, 3.286], [3.894, 7.549, 4.904], [9.643, 10.756, 4.078]], "O": [[6.754, 4.838, 0.25], [1.621, 5.593, 4.945], [0.01, 0.444, 0.334], [10.422, 5.987, 6.816], [8.269, 9.04, 6.051], [4.136, 3.455, 5.566], [10.454, 8.585, 9.148], [0.318, 5.538, 9.57], [5.028, 9.845, 10.171], [7.498, 3.466, 6.453], [9.564, 11.02, 9.792], [2.483, 1.769, 0.611], [7.816, 0.002, 7.714], [4.055, 3.543, 10.896], [4.563, 0.957, 5.915], [7.271, 2.134, 10.01], [10.832, 9.447, 0.813], [4.913, 8.569, 1.325], [5.918, 6.293, 8.355], [8.639, 7.909, 3.434], [4.446, 7.184, 10.544], [10.935, 5.534, 2.818], [1.32, 4.287, 0.569], [11.371, 1.11, 3.047], [1.685, 0.851, 9.493], [5.892, 10.12, 4.342], [1.022, 10.452, 8.067], [7.681, 9.151, 8.983], [9.847, 6.706, 0.445], [4.994, 3.225, 2.259], [5.66, 0.757, 0.351], [11.179, 2.412, 8.595], [5.917, 6.013, 5.704], [11.477, 3.483, 4.849], [7.867, 10.579, 0.671], [8.849, 5.132, 4.682], [2.733, 10.737, 0.04], [6.968, 7.495, 11.025], [2.797, 6.362, 7.965], [10.141, 3.262, 0.159], [1.773, 8.823, 6.202], [5.001, 8.653, 7.465], [6.283, 6.375, 2.694], [8.705, 3.43, 2.601], [10.861, 9.283, 6.564], [11.34, 7.522, 4.576], [9.197, 1.729, 5.338], [10.451, 0.273, 7.082], [8.327, 4.5, 8.842], [4.605, 2.421, 8.206]], "Si": [[0.725, 10.044, 6.525], [3.914, 2.251, 6.758]], "Zr": [[10.894, 5.501, 4.905], [4.566, 1.91, 3.851], [3.568, 8.92, 11.446], [0.794, 1.039, 7.695], [5.504, 6.518, 0.753], [9.38, 10.088, 8.013]]}}, "structure_relaxed_by_dft": {"cubic_cell_side_angstrom": 11.559, "positions_angstrom": {"Hf": [[5.716, 8.417, 9.421], [1.944, 7.612, 4.377], [8.018, 3.172, 4.558], [10.688, 0.478, 4.887], [4.395, 7.02, 6.902], [9.63, 8.726, 4.609], [1.858, 3.508, 5.122], [3.179, 3.68, 1.156]], "La": [[0.553, 10.025, 10.455], [0.585, 2.23, 10.777], [7.214, 0.018, 5.374], [2.5, 5.846, 10.337], [8.823, 8.562, 10.993], [9.947, 4.805, 10.323], [7.242, 11.557, 10.038], [5.581, 10.661, 1.761], [6.924, 2.725, 1.156], [0.037, 7.428, 1.558], [8.539, 5.709, 2.123], [3.73, 10.301, 5.341], [6.398, 7.919, 4.107], [4.371, 5.295, 3.803], [3.904, 0.802, 10.411], [8.956, 2.243, 7.837], [0.411, 7.177, 7.928], [1.882, 0.027, 2.236], [6.039, 4.1, 9.361], [11.326, 3.268, 2.25], [9.79, 11.333, 1.581], [7.905, 5.978, 6.867]], "N": [[3.602, 5.843, 1.436], [6.626, 1.848, 3.825], [1.956, 8.687, 2.652], [1.02, 11.237, 5.423], [1.514, 7.937, 11.288], [3.915, 0.155, 3.309], [2.213, 2.125, 6.713], [2.45, 3.041, 3.284], [3.901, 7.685, 4.888], [9.439, 10.683, 4.103]], "O": [[6.801, 4.838, 0.172], [1.677, 5.57, 4.849], [0.213, 0.267, 0.404], [10.402, 6.096, 6.674], [8.116, 8.423, 5.819], [4.096, 3.432, 5.595], [10.405, 8.52, 9.111], [0.352, 5.501, 9.436], [5.267, 10.299, 10.017], [7.485, 3.568, 6.475], [9.692, 10.982, 9.768], [2.62, 1.746, 0.57], [7.891, 0.021, 7.628], [4.06, 3.846, 10.852], [4.665, 0.949, 5.961], [7.423, 2.295, 9.799], [10.614, 9.369, 0.81], [5.193, 8.357, 1.715], [5.825, 6.483, 8.351], [8.683, 7.883, 3.054], [4.294, 7.449, 10.711], [10.855, 5.429, 2.746], [1.279, 4.193, 0.511], [11.281, 1.061, 3.076], [1.75, 0.624, 9.461], [5.878, 10.109, 4.283], [0.923, 10.26, 7.981], [7.644, 9.156, 8.919], [9.721, 6.538, 0.262], [4.921, 3.308, 2.252], [5.721, 0.966, 0.295], [11.23, 2.359, 8.597], [5.836, 6.094, 5.63], [11.417, 3.506, 4.891], [7.815, 10.624, 0.647], [8.806, 5.208, 4.629], [3.251, 10.431, 0.559], [6.794, 7.585, 11.011], [2.785, 6.42, 7.915], [10.119, 2.93, 0.209], [1.678, 8.699, 6.066], [4.758, 8.842, 7.522], [6.264, 6.018, 2.641], [8.748, 3.373, 2.633], [10.705, 9.229, 6.431], [11.32, 7.526, 4.313], [9.132, 1.761, 5.328], [10.458, 0.295, 7.043], [8.354, 4.755, 8.769], [4.586, 2.388, 8.247]], "Si": [[0.651, 9.929, 6.401], [3.922, 2.211, 6.786]], "Zr": [[10.847, 5.494, 4.823], [4.518, 1.947, 3.869], [3.122, 8.429, 0.93], [0.83, 0.936, 7.683], [5.499, 6.465, 0.714], [9.397, 10.072, 8.032]]}}, "run_times": ["melt and quench on the learned potential PET-MAD-S 1.6 (with VASP's single points, to correct its pressure), 6 runs (96 to 101 atoms): 6,583 to 8,372 s each on 4 vCPUs (AMD EPYC).", "r²SCAN+rVV10 relaxation in VASP, 6 runs (96 to 101 atoms): 596 to 3,180 s each on 16 vCPUs (AMD EPYC, Intel Xeon).", "r²SCAN response to a field in VASP, 4 runs (98 to 101 atoms): 2,657 to 7,545 s each on 16 vCPUs (AMD EPYC, Intel Xeon).", "r²SCAN response to a field in VASP (again, by damped steps, as the Born charges had missed their sum rule) (101 atoms): 7,464 s on 16 vCPUs (AMD EPYC).", "r²SCAN+rVV10 force constants in VASP, 4 runs (98 to 101 atoms): 1,227 to 3,517 s each on 16 vCPUs (AMD EPYC, Intel Xeon).", "r²SCAN+rVV10 elastic constants in VASP, 6 runs (96 to 101 atoms): 1,366 to 4,557 s each on 16 vCPUs (AMD EPYC, Intel Xeon).", "HSE06 levels in VASP, 4 runs (98 to 101 atoms): 406 to 693 s each on 16 vCPUs (AMD EPYC, Intel Xeon).", "r²SCAN optical spectrum in VASP, 4 runs (98 to 101 atoms): 1,488 to 2,126 s each on 16 vCPUs (AMD EPYC, Intel Xeon)."]}